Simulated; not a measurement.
{"formula": "Hg6Ge2O7", "space_group": "C2/m", "property": "orbital make-up of the electronic states", "method": {"name": "r²SCAN, with Löwdin's projections of the states", "program": "our DFT code", "known_error": "In our tests on 61 crystals, our DFT code and VASP agreed within 0.05 eV on a centre and 1 point on a share nine times in ten, but another choice of orbitals often changes a share by 10 to 60% of itself, and typically moves a centre by 0.1 eV, or by 0.3 for an early metal's d and 0.7 for a metal's p."}, "notes": ["Our DFT code projects the states on free atoms' orbitals, made orthogonal by Löwdin's method, and our own script averages over energy, so counts and shares are approximate.", "A shell's centre is the mean energy of the middle 80% of its filled states, over all its element's atoms, and its marks are the means around their 10% and 90% points. Its count includes its share of the bonds, so a formally empty shell has one too.", "What a shell has below the lowest energy that is counted, as in the 2s bands of N, O and F, is left out, so its count can be short.", "Energies are from the valence-band top, and states are counted down to −12 eV, or −17 for Hg 5d and Ge 4s. A shell may have gaps between its marks, so its centre is a mean and needn't be a level. Weight in a distant band can pull a mark far out, and the centre too.", "The shares of the highest filled and the lowest empty state are means over any states that are degenerate with them. Those within 0.3 eV can differ, since a flatter band nearby can outweigh that state.", "These states are calculated without spin–orbit coupling, which would split Hg 5d.", "The remaining notes are on the crystal's structure and ground state.", "The gap in r²SCAN is typically 20 to 30% too narrow, by our tests."], "caution": "Some of these results are doubtful; see the notes after them.", "structure": {"cell": {"a": 12.056, "b": 7.873, "c": 6.137, "beta": 111}, "sites": [["Hg", "4i", 0.3867, 0, 0.9416], ["Hg", "8j", 0.1138, 0.2555, 0.578], ["Ge", "4i", 0.1535, 0, 0.1026], ["O", "2a", 0, 0, 0], ["O", "4i", 0.1993, 0, 0.859], ["O", "8j", 0.1997, 0.1848, 0.2695]], "relaxed_in": "r²SCAN", "starting_structure": "a calculated one from the Open Quantum Materials Database"}, "values": {"filled_shells": {"Hg 5d": {"electrons_per_atom": 9.9, "centre_eV": -5.44, "lower_mark_eV": -6.6, "upper_mark_eV": -4.0}, "Ge 4s": {"electrons_per_atom": 0.5, "centre_eV": -7.56, "lower_mark_eV": -8.9, "upper_mark_eV": -4.2}, "Ge 4p": {"electrons_per_atom": 1.0, "centre_eV": -4.37, "lower_mark_eV": -6.8, "upper_mark_eV": -2.2}, "O 2p": {"electrons_per_atom": 5.1, "centre_eV": -2.72, "lower_mark_eV": -6.4, "upper_mark_eV": -0.9}}, "shares_within_0.3_eV_of_the_valence_band_top_percent": {"O 2p": 49, "Hg 5d": 3, "the rest": 48}, "shares_within_0.3_eV_of_the_conduction_band_bottom_percent": {"O 2p": 21, "Hg 5d": 11, "Ge 4s": 5, "Ge 4p": 2, "the rest": 61}, "shares_of_the_highest_filled_state_percent": {"O 2p": 44, "Hg 5d": 3, "the rest": 53}, "shares_of_the_lowest_empty_state_percent": {"O 2p": 26, "Hg 5d": 14, "Ge 4s": 4, "Ge 4p": 1, "the rest": 55}}, "ground_state": {"method": "r²SCAN", "program": "our DFT code", "energy_above_hull_meV_per_atom": 0, "magnetic_order": "none"}, "notes_on_the_results": {"notes": ["The rest of the states lies in shells that aren't named, such as most elements' outer s, or in no orbital, as between the atoms. At the valence-band top and conduction-band bottom it is so large that the named shells are a poor description. Most metals' empty p shells aren't projected on, so their neighbours' counts and shares take in part of that weight."]}, "run_times": {"this_property": ["Our DFT code, r²SCAN single point with density of states (15 atoms, 80 k-points, 810-point k-mesh for the density of states): 36 s on 16 vCPUs (Intel Xeon)."]}}